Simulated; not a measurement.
{"formula": "HfFeSn", "space_group": "P-62m", "property": "altermagnetism and spin splitting", "method": {"name": "r²SCAN", "program": "dft", "known_error": "Its classing of a given order agreed with a second analysis for all 137 antiferromagnets in our tests, so it is as sure as the calculated order and structure."}, "notes": ["The values leave out spin–orbit coupling.", "The remaining notes are on the crystal's structure and ground state.", "r²SCAN puts the magnetic metals Cr, Fe and Co too low in energy beside many of their compounds, so one that has been made can seem unstable, most of all where that element is among its competing phases.", "r²SCAN can give a metal moments that are too large, or that the real one lacks, and can choose the wrong order."], "caution": "The crystal's structure or ground state is in some doubt; see the notes after the results.", "structure": {"cell": {"a": 7.305, "c": 3.448}, "sites": [["Hf", "3f", 0.3882, 0, 0], ["Fe", "1a", 0, 0, 0], ["Fe", "2d", "1/3", "2/3", 0.5], ["Sn", "3g", 0.727, 0, 0.5]], "relaxed_in": "r²SCAN", "starting_structure": "a guess, made by putting other elements into another crystal's structure, and relaxing or resizing it with learned potentials"}, "values": {"is_altermagnet": false, "largest_spin_moment_within_a_sphere_μB": 2.1}, "ground_state": {"method": "r²SCAN", "program": "dft", "energy_above_hull_meV_per_atom": 80, "magnetic_order": "antiferromagnetic"}, "notes_on_the_results": {"notes": ["In the calculated order, spins are parallel out to 3.45 Å, and opposed in 2/3 of the Fe2–Fe2 pairs at 4.22 Å and in 2/3 of the Fe1–Fe2 pairs at 4.56 Å. An element's sites are numbered as they come in the structure. The real crystal's pattern can be another.", "It isn't an altermagnet, since a translation takes one spin's atoms to the other's, which makes the two spins' bands the same at every k-point. None of the orders that were searched is one.", "The remaining notes are on the crystal's structure and ground state.", "Another structure of this formula, one built by analogy with a form of HfFeSi, in space group Pnma, lies 23 meV per atom below the crystal.", "In its magnetic order, a distortion strains the crystal by up to 0.7% and shifts atoms by up to 0.05 Å, which is averaged out in the structure that is given."]}}